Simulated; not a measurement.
{"material": "amorphous Si₆₀C₄₀ at 2.468 g/cm³", "nominal_atomic_percent": {"C": 40.0, "Si": 60.0}, "how_its_cells_were_made": "Learned potentials (NEPs) cooled 6 melts of about 100 atoms (starting temperature 3200 to 3700 K) at 7.2 to 130 K/ps, at the stated density. Of several coolings of each, the amorphous one of lowest energy was annealed by the learned potential PET-MAD. The amorphous ones were 6 from the NEP fitted to PBEsol. VASP, in r²SCAN+rVV10 without spin, then relaxed each glass's atoms at 0 K. Springs hindered gas molecules from forming while it was hot. The density is an input. So fast a quench leaves far more dangling bonds than a real film has, and the composition may really crystallise or unmix.", "cells": 5, "density": {"method": "It's an input.", "g_per_cm3": 2.47}, "pressure": {"method": "The static pressure at that density, in r²SCAN+rVV10 by our DFT code.", "known_error": "It was within 1.5 GPa of VASP's in 19 films. It depends on the quench, and isn't a prediction of a deposited film's stress.", "gpa": -7.5}, "thermal_conductivity": {"method": "Calculated by the harmonic theory of Allen and Feldman, in r²SCAN+rVV10 without spin, by our plane-wave PAW DFT code. That relaxed each cell's atoms again at its volume, to 0.003 eV/Å, and found its force constants by perturbation theory, at 500 eV and the k-point (¼, ¼, ¼). They were interpolated to 4×4×4 wavevectors, with the long-ranged forces of the Born charges. Those forces are left out in cells 1, 2, 3 and 5, where the filled and empty levels at that k-point, which may be a defect's, lie within 0.5 eV, and the levels there are smeared by 0.05 eV. A mode's diffusivity sums its couplings to the others by the heat flux, and we gave that sum's delta function a Gaussian's standard deviation of 1.4 to 1.5 meV, which is four spacings of the lower half of the modes. The modes have Bose–Einstein statistics, and the structure is frozen at every temperature. Anharmonicity, the long free paths of sound waves, any electrons' heat and a film's interfaces are left out.", "known_error": "It failed its check, and can read far too low. For 17 films of silicon nitride, silicon and carbon at room temperature, it gave a median 0.7 of the measured value, and 0.4 to 1.0 for eight in ten. It told them apart no better than one constant does. Hydrogenated silicon came out at a third of the measured value, and a bulk diamond-like carbon at under a tenth. Three carbon films read 0.8 to 1.5 at room temperature, and 0.4 to 0.9 at 100 K.", "numerical_tests": "In tests on ten networks' cells, more k-points moved the value at 300 K by 1% or less, and the Born charges' forces by up to 3%. Twice the atoms raised silicon's by 11%. VASP's force constants, with our own sum, agreed within about 1% in one cell.", "cautions": ["Some of these results are doubtful; see the notes after them."], "at_300_k_w_per_m_k": 0.919, "its_standard_error_over_the_cells": 0.005, "by_cell_at_300_k_w_per_m_k": {"1": 0.933, "2": 0.907, "3": 0.913, "4": 0.914, "5": 0.928}, "thermal_diffusivity_at_300_k_mm2_per_s": 0.492, "by_temperature_w_per_m_k": {"100 K": 0.413, "150 K": 0.625, "200 K": 0.766, "250 K": 0.858, "300 K": 0.919, "400 K": 0.991, "500 K": 1.03, "600 K": 1.05}, "notes_on_the_results": {"cautions": ["In every cell, halving or doubling the Gaussian changes the value at 100 K by 14 to 19%."]}}, "minimum_thermal_conductivity": {"method": "Cahill and Pohl's formula, for comparison, with the speeds of sound from Voigt's averages of VASP's r²SCAN+rVV10 elastic constants. For those a learned potential proposed how the ions follow a strain.", "known_error": "For 17 films, the value at 300 K was a median 0.75 of the measured one, and 0.55 to 1.5 for eight in ten. It told them apart no better than one constant does.", "longitudinal_and_transverse_speeds_km_per_s": [8.72, 5.56], "at_300_k_w_per_m_k": 1.4, "at_high_temperature_w_per_m_k": 1.9}, "thermodynamics": {"method": "Our harmonic sums over the same r²SCAN+rVV10 modes of our DFT code, at constant volume.", "known_error": "They weren't checked against measurements. They leave out anharmonicity, expansion, the glass transition and the configurational entropy.", "heat_capacity_j_per_g_k": {"100 K": 0.205, "150 K": 0.381, "200 K": 0.535, "250 K": 0.66, "300 K": 0.757, "400 K": 0.889, "500 K": 0.968, "600 K": 1.02}, "vibrational_entropy_at_300_k_j_per_k_and_mole_of_atoms": 13.1, "zero_point_energy_mev_per_atom": 88.4}, "vibrations": {"method": "Our sums over the same harmonic r²SCAN+rVV10 modes and Allen–Feldman diffusivities of our DFT code, with the cells pooled. A participation ratio is 1 where all atoms share a mode's energy equally.", "known_error": "They weren't checked against measurements. In four cells of various glasses, VASP's wavenumbers agreed within about 5 cm⁻¹ (root mean square). So small a cell describes the lowest band poorly, and overstates a localised mode's participation ratio.", "columns": ["per cent of the modes", "their mean diffusivity in mm²/s", "per cent of the conductivity at 300 K", "their mean participation ratio at Γ", "per cent of the infrared intensity at Γ, by the Born charges of cell 4"], "by_wavenumber_per_cm": {"0 to 100": [1.3, 2.567, 10.5, 0.09, 0.1], "100 to 200": [9.2, 0.891, 24.2, 0.31, 1.2], "200 to 300": [17.0, 0.601, 28.0, 0.42, 1.7], "300 to 400": [16.9, 0.524, 21.9, 0.42, 1.9], "400 to 500": [13.2, 0.351, 9.9, 0.37, 4.3], "500 to 600": [10.0, 0.135, 2.5, 0.22, 10.8], "600 to 700": [10.6, 0.081, 1.2, 0.15, 25.2], "700 to 800": [11.8, 0.086, 1.2, 0.14, 37.0], "800 to 900": [7.3, 0.059, 0.4, 0.09, 15.4], "900 to 1000": [2.3, 0.016, 0.0, 0.04, 2.4], "1000 to 1100": [0.2, 0.0, 0.0, 0.02, 0.1], "1100 to 1200": [0.1, 0.0, 0.0, 0.02, 0.0]}}, "notes_on_the_results": {"remarks": ["One melt gave no relaxation. The relaxation stalled.", "The cells that count have small voids, as 2% of their volume lies over 2.5 Å from any atom."]}, "run_times": ["r²SCAN+rVV10 relaxation, perturbation theory and Allen–Feldman sums in our DFT code, 4 runs (100 atoms): 349 to 520 s each on 16 vCPUs (AMD EPYC).", "r²SCAN+rVV10 relaxation, perturbation theory with a field and Allen–Feldman sums in our DFT code (100 atoms): 652 s on 16 vCPUs (AMD EPYC)."]}